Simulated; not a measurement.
{"formula": "BiSb7Te12", "space_group": "C2/m", "property": "refractive index and optical absorption", "method": {"name": "r²SCAN with spin–orbit coupling, by independent particles, without excitons, local fields or phonons", "program": "dft"}, "notes": ["Optical spectrum by independent particles, in the DFT code with r²SCAN and spin–orbit coupling, on the structure that r²SCAN+rVV10 relaxed, without excitons, local fields or phonons. Each transition is smeared by 0.1 eV, which limits how well an onset is placed.", "The remaining notes are on the crystal's structure and ground state.", "The ground state's band edges weren't searched for again with spin–orbit coupling, so its gap with that may be too wide. The ground state's two gaps alone don't show whether spin–orbit coupling has inverted the bands.", "Without spin–orbit coupling, the gap in r²SCAN+rVV10 of a compound of Pb, Bi or Po can be far wider than the real one, as it is in PbTe and Bi₂Te₃.", "With spin–orbit coupling a gap in r²SCAN+rVV10 is usually too narrow, unless the bands are inverted, so it needn't be nearer the real one than the gap without."], "caution": "Some of these results are doubtful; see the notes after them.", "values": {"refractive_index_at_589_nm": null, "onset_of_direct_absorption_at_1_per_μm_eV": null}, "structure": {"cell": {"a": 14.898, "b": 17.192, "c": 11.474, "beta": 115.62}, "sites": [["Bi", "4i", 0.1035, 0, 0.8066], ["Sb", "4i", 0.3949, 0, 0.1879], ["Sb", "8j", 0.1004, 0.2498, 0.8055], ["Sb", "8j", 0.146, 0.375, 0.1919], ["Sb", "8j", 0.1477, 0.1257, 0.1908], ["Te", "2a", 0, 0, 0], ["Te", "2b", 0, 0.5, 0], ["Te", "4g", 0, 0.2499, 0], ["Te", "4i", 0.2198, 0, 0.6411], ["Te", "4i", 0.2852, 0, 0.3531], ["Te", "8j", 0.0341, 0.3754, 0.3547], ["Te", "8j", 0.0393, 0.1284, 0.3591], ["Te", "8j", 0.215, 0.2503, 0.6455], ["Te", "8j", 0.2491, 0.3741, -0.0004]], "relaxed_in": "r²SCAN+rVV10", "starting_structure": "an ordered model of a disordered alloy, made by putting other elements into a structure from the Materials Project or the Crystallography Open Database and relaxing it with the learned potential PET-OMat"}, "ground_state": {"method": "r²SCAN+rVV10", "program": "dft", "energy_above_hull_meV_per_atom": 0, "magnetic_order": "none"}, "notes_on_the_results": {"notes": ["Since the spectrum couldn't be moved to HSE06's gap, none of the figures in these notes is given as a value.", "The coupling has inverted r²SCAN's bands, as their symmetry shows, so the gap has closed and opened again. A shift would move such a gap the wrong way. So the spectrum isn't moved to HSE06's gap. r²SCAN's least direct gap is 0.15 eV with the coupling and 0.34 without, and its band gap 0.12 and 0.34.", "Averaged over polarisations, absorption reaches 1 per μm (10⁴ cm⁻¹) at 0.15 eV, which is 0.02 eV above the band gap of 0.12 eV, and 10 per μm at 0.65 eV. At 589 nm (2.10 eV) it is 107 per μm.", "Some polarisation reaches 1 per μm at 0.15 eV, and at 0.44 eV all of them do, a spread of 0.29 eV. The first polarisation lies along b and the last at 7° from c, 90° apart. In between, the strongest absorption falls back to 1.2 per μm, at 0.34 eV.", "Up to 7 eV, the mean ε₂ has a peak of 56 at 1.8 eV.", "With the ions held, the mean permittivity is 59.34 in the static limit, for a long-wave index of 7.70 and a birefringence of 2.191. At 589 nm the mean refractive index is 3.88 (3.36 at 22° from a, 3.55 along b and 4.67 at 48° from c), with a birefringence of 1.312. That photon's energy lies above the direct gap, so the index there is the real part of a complex one, and can change fast with the wavelength. The mean index doesn't rise from 656 nm to 486, where it is 5.39 and 2.91, so it has no Abbe number.", "Sunlight (AM1.5G) offers 69.0 mA/cm² above the band gap of 0.12 eV, of which a film 500 nm thick on a mirror, with no reflection at its front, absorbs 68.1. With only the radiative loss of a perfect absorber with that gap, the film's efficiency would be 0.3%.", "Without the coupling, by the same functional and shift, absorption would reach 1 per μm at 0.37 eV, which is 0.03 eV above its band gap of 0.34 eV; at 589 nm the absorption would be 118 per μm and the index 4.13; the film's efficiency would be 6.7%.", "Local fields would lower the index and the absorption most for light polarised perpendicular to its layers. With the coupling the unshifted direct gap is under 0.15 eV. In this sum one k-point at so narrow a gap stands for its whole cell of the mesh, or is missed, so the absorption near the edge and the permittivity can be out several times over."], "on_the_method": {"known_error": "Our tests don't cover a spectrum that fails its checks."}}, "run_times": {"this_property": ["r²SCAN single point (40 atoms, 8 k-points): 31 s on 4 vCPUs (Intel Xeon).", "r²SCAN single point (40 atoms, 36 k-points): 30 s on 16 vCPUs (AMD EPYC).", "r²SCAN single point with band energies, 4 runs (40 atoms, 3×3×3 k-mesh): from 37 s (bands at 30 k-points) to 77 s (bands at 59 k-points) on 16 vCPUs (AMD EPYC), summing to 3.2 min.", "HSE06 single point with band energies (40 atoms, 4 k-points, bands at 8 k-points): 2.8 min on 32 vCPUs (Intel Xeon).", "r²SCAN+SOC single point with band energies (40 atoms, 12 k-points, with a search for the band edges over many further k-points): 2.9 min on 16 vCPUs (AMD EPYC).", "r²SCAN+SOC ground state and band symmetries (40 atoms, 4×4×4 k-mesh): 27 min on 32 vCPUs (AMD EPYC).", "r²SCAN+SOC single point with independent-particle optics (40 atoms, 9 k-points, 72-point k-mesh for the optics, 454 empty bands): 94 min on 32 vCPUs (AMD EPYC).", "r²SCAN single point with independent-particle optics, 2 runs (40 atoms, 227 empty bands): 9.7 min (9 k-points, 72-point k-mesh for the optics) and 52 min (3×3×3 k-mesh) on 16 vCPUs (AMD EPYC).", "Together these used 84 vCPU-hours."]}}